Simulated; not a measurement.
{"film": "amorphous Ga–Zn oxide (Ga:Zn = 5:1)", "defect": "an oxygen vacancy", "method": "Plane-wave PAW DFT in VASP 6.6.1, with the potentials In_d, Ga_d_GW, Zn, O and H, at 450 eV, in a periodic amorphous cell of about 72 metal atoms, made self-consistent at the one k-point (¼, ¼, ¼). Each run begins with a rough one in PBEsol, which in a charged cell gives a BRMIX warning, as it starts from neutral atoms. Every run is a single point at a structure that r²SCAN relaxed in our DFT code, in a cell that a learned potential had quenched. A defect's structure is a minimum from a search about one site. It needn't be the lowest there, nor its charge the stable one. The cell has one defect for about 100 O, and a uniform background cancels any charge. Its O are matched to the perfect film's by the least movement, which also names any vacant site, and a distance from the defect is from the nearest of that site and its H. The O K edge is the absorption of X-rays by one O's 1s electron, in the dipole approximation, as the mean of three polarisations. The cell is made self-consistent, without spin, with a whole 1s electron or half of one taken from that O and from the cell, in the meta-GGA r²SCAN or LAK. With that density held, the empty levels are found at four special k-points. A line's energy is its level, plus the cost in total energy of the whole hole in the same functional, plus one constant for each method, which puts crystalline ZnO's highest peak at 537.6 eV, the median of seven published spectra, which span 1.1 eV. Lines are Gaussians, 1 eV wide at half height, and there are no vibrations or excitations of a second electron. Everything is for 528 to 548 eV. The edge is where the cross-section first reaches 0.25 Mb, the mean energy is weighted by it, and a peak is a maximum that stands out by 3% of the highest. An initial-state shift is the depth of r²SCAN's 1s level with no hole, less the mean in the perfect cell. For that, the levels of the half of the atoms that lie furthest from the defect are aligned with the perfect cell's. The O is the hydroxyl's, or at a vacancy the one within 4 Å whose level the vacancy changes most, up or down. It's compared with the O at the same site of the perfect film. A film's spectrum would be the mean over all its O. The initial-state shifts aren't corrected for the charged defect's periodic images or background. In, Ga and Zn count as bonded to O within 2.65, 2.35 and 2.5 Å, and to H within 2.45, 2.2 and 2.25, and H to O within 1.3.", "film's_making": "The film is modelled by 8 cubic, periodic and stoichiometric cells of 174 atoms, with no surface and no hydrogen of their own. A learned potential cooled each from a melt, at 10 K/ps from 1,900 to 700 K, at no pressure. r²SCAN relaxed the cells to zero pressure, though a cube keeps a shear stress of about 1 GPa, and aged them: it put a vacancy (neutral, and +2) or a proton at each O, or a hydride beside each metal atom, relaxed, undid that and relaxed again, and kept any form that was over 0.04 eV lower with no O–O or metal–metal bond. A wider search can still find lower ones. A sputtered or ALD film isn't made so, and its structure may differ.", "known_errors": "At three sites in r²SCAN with a whole hole, a 3×3×3 mesh in place of the four k-points changed the cross-section by 1% on average, and moved the edge and peaks by at most 0.1 eV, though a faint peak can come or go. No larger cell was tried, and no second code has repeated a spectrum.", "lab_check": "Six measured peaks of crystalline β-Ga₂O₃, In₂O₃ and Mg(OH)₂ were compared with our nearest ones. On the scale that we had fixed beforehand, from the highest peaks of ZnO and MgO, r²SCAN's with a whole hole were 1.0 eV off on average, or 30% of the peaks' spacing, which misses our bar of 15%. That matched different peaks of MgO, so after seeing the spectra we set the scale here on ZnO alone. On it the miss is 0.5 eV (15%) with a whole hole in either functional, which is no fresh test. Half a hole does as well on the oxides, but gives no separate first peak in the hydroxide. The heights weren't checked, and we found no measured spectrum of a film like these or of a defect.", "series": "O K edges: oxygen vacancies in amorphous Ga–Zn oxide (Ga:Zn = 5:1)", "cell": {"name": "cell 5, site 72", "atoms_with_no_defect": "Ga60 Zn12 O102", "side_Å": 12.83, "film's_density_g/cm³": 5.2}, "charge": "+2", "metals_about_the_vacant_site_in_the_perfect_film": "Ga3", "atoms_within_4_Å_of_the_defect_or_described_below,_by_their_numbers_in_this_cell,_xyz_in_Å": "the vacant site: 0.00 0.00 0.00; Ga 25: -0.20 -0.16 -1.84; O 76: 0.07 -1.85 -0.99; O 152: 1.88 1.46 0.45; O 130: -0.74 1.70 -1.68; Ga 39: 1.69 -2.21 0.13; Ga 53: -1.96 2.08 -0.29; O 158: -2.89 0.60 -0.01; Ga 32: 0.95 2.55 1.49; O 109: 1.26 0.18 -2.90; O 116: -0.83 2.94 0.87; O 135: 2.35 -1.44 1.70; O 149: 2.84 -1.44 -1.05; O 165: -1.68 -0.37 -2.91; O 142: -2.12 -1.48 2.50; Ga 30: 2.91 0.03 -2.12; O 75: 0.39 2.09 3.16; Zn 64: -3.44 -0.17 1.72; Ga 48: 1.40 -1.58 3.29; Ga 17: -0.46 -3.33 -2.10", "about_this_form": ["The film doesn't go back once this defect is undone, so its changes include a lasting rearrangement."], "O": "atom 76", "is": "the most changed O within 4 Å", "neighbours_(and_how_many_O_each_metal_has)": "Ga at 1.91 Å (4 O), Ga at 1.93 Å (4 O), Ga at 2.00 Å (4 O)", "from_the_defect_Å": 2.1, "in_the_perfect_film": "Ga at 1.75 Å (4 O), Ga at 1.78 Å (4 O)", "moved_from_there_Å": 0.7, "initial-state_shift_in_r²SCAN_eV": 1.11, "of_which_the_change_from_the_perfect_film_eV": 2.08, "absorption_in_the_perfect_film": {"cross-section_in_Mb_at_every_0.5_eV_from_528_eV": {"r²SCAN, whole hole": "0.00 0.00 0.00 0.00 0.00 0.03 0.14 0.28 0.42 0.55 0.63 0.73 0.80 0.85 0.84 0.81 0.85 0.92 0.94 0.79 0.65 0.62 0.53 0.44 0.46 0.50 0.43 0.33 0.29 0.29 0.32 0.36 0.44 0.50 0.47 0.40 0.36 0.36 0.39 0.41 0.38", "r²SCAN, half a hole": "0.00 0.00 0.00 0.00 0.01 0.04 0.10 0.19 0.32 0.45 0.55 0.62 0.74 0.84 0.83 0.82 0.93 1.14 1.15 0.96 0.87 0.84 0.74 0.65 0.67 0.68 0.55 0.45 0.38 0.36 0.38 0.43 0.54 0.57 0.49 0.43 0.42 0.45 0.48 0.45 0.41", "LAK, whole hole": "0.00 0.00 0.00 0.00 0.00 0.05 0.16 0.28 0.40 0.52 0.62 0.73 0.83 0.92 0.89 0.82 0.82 0.87 0.88 0.73 0.59 0.56 0.49 0.43 0.45 0.48 0.42 0.32 0.30 0.30 0.32 0.38 0.46 0.47 0.42 0.37 0.34 0.35 0.38 0.40 0.37"}, "peaks_in_eV_(and_Mb)": {"r²SCAN, whole hole": "534.6 (0.86), 536.8 (0.95), 540.5 (0.50), 544.5 (0.50), 547.4 (0.41)", "r²SCAN, half a hole": "534.6 (0.85), 536.7 (1.18), 540.3 (0.69), 544.3 (0.58), 547.0 (0.48)", "LAK, whole hole": "534.6 (0.93), 536.8 (0.89), 540.4 (0.48), 544.3 (0.47), 547.3 (0.40)"}, "edge_eV": {"r²SCAN, whole hole": 531.38, "r²SCAN, half a hole": 531.73, "LAK, whole hole": 531.36}, "mean_energy_eV": {"r²SCAN, whole hole": 538.53, "r²SCAN, half a hole": 538.94, "LAK, whole hole": 538.45}}, "absorption_with_the_defect": {"cross-section_in_Mb_at_every_0.5_eV_from_528_eV": {"r²SCAN, whole hole": "0.00 0.00 0.00 0.00 0.00 0.00 0.00 0.03 0.09 0.23 0.83 1.63 1.67 1.12 0.77 0.75 0.77 0.74 0.73 0.75 0.66 0.51 0.42 0.37 0.36 0.40 0.45 0.53 0.61 0.54 0.43 0.40 0.37 0.31 0.28 0.30 0.35 0.42 0.44 0.45 0.43", "r²SCAN, half a hole": "0.00 0.00 0.00 0.00 0.00 0.00 0.00 0.02 0.08 0.21 0.55 1.04 1.40 1.38 1.22 1.13 1.03 0.96 0.96 0.94 0.80 0.65 0.56 0.51 0.50 0.51 0.56 0.69 0.73 0.63 0.54 0.51 0.43 0.37 0.36 0.37 0.42 0.47 0.50 0.50 0.47", "LAK, whole hole": "0.00 0.00 0.00 0.00 0.00 0.00 0.01 0.05 0.11 0.30 1.00 1.66 1.52 1.00 0.76 0.77 0.78 0.75 0.74 0.68 0.55 0.45 0.39 0.35 0.34 0.39 0.45 0.51 0.58 0.52 0.43 0.39 0.36 0.31 0.29 0.32 0.39 0.43 0.42 0.42 0.40"}, "peaks_in_eV_(and_Mb)": {"r²SCAN, whole hole": "533.7 (1.77), 542.0 (0.61)", "r²SCAN, half a hole": "534.2 (1.43), 541.8 (0.74)", "LAK, whole hole": "533.6 (1.70), 542.0 (0.58)"}, "edge_eV": {"r²SCAN, whole hole": 532.53, "r²SCAN, half a hole": 532.58, "LAK, whole hole": 532.44}, "mean_energy_eV": {"r²SCAN, whole hole": 538.46, "r²SCAN, half a hole": 538.81, "LAK, whole hole": 538.4}}, "change_from_the_perfect_film_eV": {"edge": {"r²SCAN, whole hole": 1.15, "r²SCAN, half a hole": 0.85, "LAK, whole hole": 1.07}, "mean energy": {"r²SCAN, whole hole": -0.07, "r²SCAN, half a hole": -0.13, "LAK, whole hole": -0.05}}, "run_times": ["r²SCAN ground state, with core levels and field gradients, in VASP, 2 runs (173 to 174 atoms): 496 to 1,486 s each on 16 vCPUs (Intel Xeon).", "r²SCAN single point with a core hole, and its absorption at that density, in VASP, 2 runs (173 to 174 atoms): 2,473 to 2,540 s each on 16 vCPUs (AMD EPYC).", "r²SCAN single point with half a core hole, and its absorption at that density, in VASP, 2 runs (173 to 174 atoms): 1,355 to 1,864 s each on 16 vCPUs (Intel Xeon).", "LAK single point with a core hole, and its absorption at that density, in VASP, 2 runs (173 to 174 atoms): 1,900 to 2,256 s each on 16 vCPUs (AMD EPYC, Intel Xeon).", "LAK ground state, with core levels and field gradients, in VASP, 2 runs (173 to 174 atoms): 611 to 628 s each on 16 vCPUs (Intel Xeon)."]}